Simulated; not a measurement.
{"series": "X• + H₂S → X–SH + H (X is the site's own atom), at the dangling bond that H113 leaves in a stack of SiO₂ on Si(001) (model 3), and in stacks of the same bonding, by the channel's share of Ge", "what_changes": "the channel's share of Ge", "about": "These values are gathered from the members' own records, and the series may have further members that aren't given here. A pair of members is compared in the methods that have both. The methods disagree on it if two put it in opposite orders, each by more than any stated margin, and it's otherwise too close to tell if one is within that margin. Signs are counted likewise. A percentage is null where the mean size is within the margin. Agreement between methods doesn't show that they're right.", "quantities": [{"quantity": "the barrier from the start, in eV", "methods_and_checks": [{"for": ["0%: a dangling bond on Si, backed by three O, with Si"], "about": "Plane-wave PAW DFT, with waves that fade out about a cutoff of 510 eV and end at 561, the one k-point (¼, ¼, ¼) and 0.01 eV of Gaussian smearing. A learned potential proposed each route, and r²SCAN and HSE06 each relaxed its ends and its elastic band, unless a member's note says otherwise. The other hybrids are single points on HSE06's path, and the other functionals on r²SCAN's. Each member has its own lowest route, so the partner atoms can differ, as well as what the series changes. A route has a start and an end. Each is this route's own local minimum, with the reactants or the products side by side, and their lowest form can lie well under it. A site alone was relaxed once from the clean stack's structure, with no search for lower forms. Against 10 measured activation energies of H₂'s reaction with dangling bonds and of the H's loss, with zero-point terms, HSE06 was 0.35 eV off on average (16% of their size). That missed our marks, but beat predicting no change between like cases. The others' mean misses were: HISS 0.36 eV (17%), r²SCAN 0.39 eV (18%). At the Si and Ge of a channel, its barriers counted from H₂ in the gas were on average 0.33 eV too low (21%), and its energies to free an H atom 0.48 eV too high (18%). Some of the measured barriers count from H₂ dissolved in the oxide, which could move that first error by 0.1 eV (6%) either way. Those are all in Si, SiGe, SiC or SiO₂, and no other material's, passivant's or step's energy was checked. On SiO₂ on Si(001) (model 3): The disorder of so small a cell leaves a built-in field of about 0.5 V/nm in the film, in HSE06, which shifts its levels with depth."}, {"for": ["25%: a dangling bond on Si, backed by three O, with Si₀.₇₅Ge₀.₂₅"], "about": "Plane-wave PAW DFT, with waves that fade out about a cutoff of 510 eV and end at 561, the one k-point (¼, ¼, ¼) and 0.01 eV of Gaussian smearing. A learned potential proposed each route, and r²SCAN and HSE06 each relaxed its ends and its elastic band, unless a member's note says otherwise. The other hybrids are single points on HSE06's path, and the other functionals on r²SCAN's. Each member has its own lowest route, so the partner atoms can differ, as well as what the series changes. A route has a start and an end. Each is this route's own local minimum, with the reactants or the products side by side, and their lowest form can lie well under it. A site alone was relaxed once from the clean stack's structure, with no search for lower forms. Against 10 measured activation energies of H₂'s reaction with dangling bonds and of the H's loss, with zero-point terms, HSE06 was 0.35 eV off on average (16% of their size). That missed our marks, but beat predicting no change between like cases. The others' mean misses were: HISS 0.36 eV (17%), r²SCAN 0.39 eV (18%). At the Si and Ge of a channel, its barriers counted from H₂ in the gas were on average 0.33 eV too low (21%), and its energies to free an H atom 0.48 eV too high (18%). Some of the measured barriers count from H₂ dissolved in the oxide, which could move that first error by 0.1 eV (6%) either way. Those are all in Si, SiGe, SiC or SiO₂, and no other material's, passivant's or step's energy was checked. On SiO₂ on strained Si₀.₇₅Ge₀.₂₅(001): The disorder of so small a cell leaves a built-in field of about 0.5 V/nm in the film, in HSE06, which shifts its levels with depth. The alloy's order has two planes of pure Si and two of half Ge in turn, which a trend with depth will follow. The three planes beside interface 2 have no Ge."}, {"for": ["50%: a dangling bond on Si, backed by three O, with Si₀.₅Ge₀.₅"], "about": "Plane-wave PAW DFT, with waves that fade out about a cutoff of 510 eV and end at 561, the one k-point (¼, ¼, ¼) and 0.01 eV of Gaussian smearing. A learned potential proposed each route, and r²SCAN and HSE06 each relaxed its ends and its elastic band, unless a member's note says otherwise. The other hybrids are single points on HSE06's path, and the other functionals on r²SCAN's. Each member has its own lowest route, so the partner atoms can differ, as well as what the series changes. A route has a start and an end. Each is this route's own local minimum, with the reactants or the products side by side, and their lowest form can lie well under it. A site alone was relaxed once from the clean stack's structure, with no search for lower forms. Against 10 measured activation energies of H₂'s reaction with dangling bonds and of the H's loss, with zero-point terms, HSE06 was 0.35 eV off on average (16% of their size). That missed our marks, but beat predicting no change between like cases. The others' mean misses were: HISS 0.36 eV (17%), r²SCAN 0.39 eV (18%). At the Si and Ge of a channel, its barriers counted from H₂ in the gas were on average 0.33 eV too low (21%), and its energies to free an H atom 0.48 eV too high (18%). Some of the measured barriers count from H₂ dissolved in the oxide, which could move that first error by 0.1 eV (6%) either way. Those are all in Si, SiGe, SiC or SiO₂, and no other material's, passivant's or step's energy was checked. On SiO₂ on strained Si₀.₅Ge₀.₅(001): The disorder of so small a cell leaves a built-in field of about 0.5 V/nm in the film, in HSE06, which shifts its levels with depth."}], "members": [{"member": "0%: a dangling bond on Si, backed by three O, with Si", "HSE06": 0.19, "HISS": 0.21, "LC-ωPBE": 0.27, "r²SCAN": 0.14, "r²SCAN+rVV10": 0.15, "RPBE": 0.27}, {"member": "25%: a dangling bond on Si, backed by three O, with Si₀.₇₅Ge₀.₂₅", "HSE06": 0.19, "HISS": 0.21, "LC-ωPBE": 0.27, "r²SCAN": 0.15, "r²SCAN+rVV10": 0.15, "RPBE": 0.27}, {"member": "50%: a dangling bond on Si, backed by three O, with Si₀.₅Ge₀.₅", "note": "In r²SCAN the program warned that an end may lie above its minimum, which would make the barrier from it too low.", "HSE06": 0.19, "HISS": 0.21, "LC-ωPBE": 0.28, "r²SCAN": 0.15, "r²SCAN+rVV10": 0.15, "RPBE": 0.31}], "agreement": {"margin": 0.05, "all methods": {"on_each_member's_sign": {"agree": 3, "disagree": 0}, "on_each_pair's_order": {"agree": 0, "disagree": 0, "too_close_to_tell": 3}}, "HISS against HSE06": {"on_each_member's_sign": {"agree": 3, "disagree": 0}, "on_each_pair's_order": {"agree": 0, "disagree": 0, "too_close_to_tell": 3}, "mean_difference": 0.02, "mean_absolute_difference_as_percent_of_the_mean_size": 10.5, "mean_absolute_difference_in_changes_between_members_as_percent_of_their_mean_size": null}, "LC-ωPBE against HSE06": {"on_each_member's_sign": {"agree": 3, "disagree": 0}, "on_each_pair's_order": {"agree": 0, "disagree": 0, "too_close_to_tell": 3}, "mean_difference": 0.0833, "mean_absolute_difference_as_percent_of_the_mean_size": 43.9, "mean_absolute_difference_in_changes_between_members_as_percent_of_their_mean_size": null}, "r²SCAN against HSE06": {"on_each_member's_sign": {"agree": 3, "disagree": 0}, "on_each_pair's_order": {"agree": 0, "disagree": 0, "too_close_to_tell": 3}, "mean_difference": -0.0433, "mean_absolute_difference_as_percent_of_the_mean_size": 22.8, "mean_absolute_difference_in_changes_between_members_as_percent_of_their_mean_size": null}, "r²SCAN+rVV10 against HSE06": {"on_each_member's_sign": {"agree": 3, "disagree": 0}, "on_each_pair's_order": {"agree": 0, "disagree": 0, "too_close_to_tell": 3}, "mean_difference": -0.04, "mean_absolute_difference_as_percent_of_the_mean_size": 21.1, "mean_absolute_difference_in_changes_between_members_as_percent_of_their_mean_size": null}, "RPBE against HSE06": {"on_each_member's_sign": {"agree": 3, "disagree": 0}, "on_each_pair's_order": {"agree": 0, "disagree": 0, "too_close_to_tell": 3}, "mean_difference": 0.0933, "mean_absolute_difference_as_percent_of_the_mean_size": 49.1, "mean_absolute_difference_in_changes_between_members_as_percent_of_their_mean_size": null}}}, {"quantity": "the reverse barrier, in eV", "methods_and_checks": [{"for": ["0%: a dangling bond on Si, backed by three O, with Si"], "about": "Plane-wave PAW DFT, with waves that fade out about a cutoff of 510 eV and end at 561, the one k-point (¼, ¼, ¼) and 0.01 eV of Gaussian smearing. A learned potential proposed each route, and r²SCAN and HSE06 each relaxed its ends and its elastic band, unless a member's note says otherwise. The other hybrids are single points on HSE06's path, and the other functionals on r²SCAN's. Each member has its own lowest route, so the partner atoms can differ, as well as what the series changes. A route has a start and an end. Each is this route's own local minimum, with the reactants or the products side by side, and their lowest form can lie well under it. A site alone was relaxed once from the clean stack's structure, with no search for lower forms. Against 10 measured activation energies of H₂'s reaction with dangling bonds and of the H's loss, with zero-point terms, HSE06 was 0.35 eV off on average (16% of their size). That missed our marks, but beat predicting no change between like cases. The others' mean misses were: HISS 0.36 eV (17%), r²SCAN 0.39 eV (18%). At the Si and Ge of a channel, its barriers counted from H₂ in the gas were on average 0.33 eV too low (21%), and its energies to free an H atom 0.48 eV too high (18%). Some of the measured barriers count from H₂ dissolved in the oxide, which could move that first error by 0.1 eV (6%) either way. Those are all in Si, SiGe, SiC or SiO₂, and no other material's, passivant's or step's energy was checked. On SiO₂ on Si(001) (model 3): The disorder of so small a cell leaves a built-in field of about 0.5 V/nm in the film, in HSE06, which shifts its levels with depth."}, {"for": ["25%: a dangling bond on Si, backed by three O, with Si₀.₇₅Ge₀.₂₅"], "about": "Plane-wave PAW DFT, with waves that fade out about a cutoff of 510 eV and end at 561, the one k-point (¼, ¼, ¼) and 0.01 eV of Gaussian smearing. A learned potential proposed each route, and r²SCAN and HSE06 each relaxed its ends and its elastic band, unless a member's note says otherwise. The other hybrids are single points on HSE06's path, and the other functionals on r²SCAN's. Each member has its own lowest route, so the partner atoms can differ, as well as what the series changes. A route has a start and an end. Each is this route's own local minimum, with the reactants or the products side by side, and their lowest form can lie well under it. A site alone was relaxed once from the clean stack's structure, with no search for lower forms. Against 10 measured activation energies of H₂'s reaction with dangling bonds and of the H's loss, with zero-point terms, HSE06 was 0.35 eV off on average (16% of their size). That missed our marks, but beat predicting no change between like cases. The others' mean misses were: HISS 0.36 eV (17%), r²SCAN 0.39 eV (18%). At the Si and Ge of a channel, its barriers counted from H₂ in the gas were on average 0.33 eV too low (21%), and its energies to free an H atom 0.48 eV too high (18%). Some of the measured barriers count from H₂ dissolved in the oxide, which could move that first error by 0.1 eV (6%) either way. Those are all in Si, SiGe, SiC or SiO₂, and no other material's, passivant's or step's energy was checked. On SiO₂ on strained Si₀.₇₅Ge₀.₂₅(001): The disorder of so small a cell leaves a built-in field of about 0.5 V/nm in the film, in HSE06, which shifts its levels with depth. The alloy's order has two planes of pure Si and two of half Ge in turn, which a trend with depth will follow. The three planes beside interface 2 have no Ge."}, {"for": ["50%: a dangling bond on Si, backed by three O, with Si₀.₅Ge₀.₅"], "about": "Plane-wave PAW DFT, with waves that fade out about a cutoff of 510 eV and end at 561, the one k-point (¼, ¼, ¼) and 0.01 eV of Gaussian smearing. A learned potential proposed each route, and r²SCAN and HSE06 each relaxed its ends and its elastic band, unless a member's note says otherwise. The other hybrids are single points on HSE06's path, and the other functionals on r²SCAN's. Each member has its own lowest route, so the partner atoms can differ, as well as what the series changes. A route has a start and an end. Each is this route's own local minimum, with the reactants or the products side by side, and their lowest form can lie well under it. A site alone was relaxed once from the clean stack's structure, with no search for lower forms. Against 10 measured activation energies of H₂'s reaction with dangling bonds and of the H's loss, with zero-point terms, HSE06 was 0.35 eV off on average (16% of their size). That missed our marks, but beat predicting no change between like cases. The others' mean misses were: HISS 0.36 eV (17%), r²SCAN 0.39 eV (18%). At the Si and Ge of a channel, its barriers counted from H₂ in the gas were on average 0.33 eV too low (21%), and its energies to free an H atom 0.48 eV too high (18%). Some of the measured barriers count from H₂ dissolved in the oxide, which could move that first error by 0.1 eV (6%) either way. Those are all in Si, SiGe, SiC or SiO₂, and no other material's, passivant's or step's energy was checked. On SiO₂ on strained Si₀.₅Ge₀.₅(001): The disorder of so small a cell leaves a built-in field of about 0.5 V/nm in the film, in HSE06, which shifts its levels with depth."}], "members": [{"member": "0%: a dangling bond on Si, backed by three O, with Si", "HSE06": 0.1, "HISS": 0.2, "LC-ωPBE": 0.25, "r²SCAN": 0.07, "r²SCAN+rVV10": 0.08, "RPBE": 0.0}, {"member": "25%: a dangling bond on Si, backed by three O, with Si₀.₇₅Ge₀.₂₅", "HSE06": 0.1, "HISS": 0.2, "LC-ωPBE": 0.25, "r²SCAN": 0.07, "r²SCAN+rVV10": 0.08, "RPBE": 0.0}, {"member": "50%: a dangling bond on Si, backed by three O, with Si₀.₅Ge₀.₅", "note": "In r²SCAN the program warned that an end may lie above its minimum, which would make the barrier from it too low.", "HSE06": 0.06, "HISS": 0.16, "LC-ωPBE": 0.21, "r²SCAN": 0.04, "r²SCAN+rVV10": 0.05, "RPBE": 0.0}], "agreement": {"margin": 0.05, "all methods": {"on_each_member's_sign": {"agree": 0, "disagree": 0, "too_close_to_tell": 3}, "on_each_pair's_order": {"agree": 0, "disagree": 0, "too_close_to_tell": 3}}, "HISS against HSE06": {"on_each_member's_sign": {"agree": 3, "disagree": 0}, "on_each_pair's_order": {"agree": 0, "disagree": 0, "too_close_to_tell": 3}, "mean_difference": 0.1, "mean_absolute_difference_as_percent_of_the_mean_size": 115.4, "mean_absolute_difference_in_changes_between_members_as_percent_of_their_mean_size": null}, "LC-ωPBE against HSE06": {"on_each_member's_sign": {"agree": 3, "disagree": 0}, "on_each_pair's_order": {"agree": 0, "disagree": 0, "too_close_to_tell": 3}, "mean_difference": 0.15, "mean_absolute_difference_as_percent_of_the_mean_size": 173.1, "mean_absolute_difference_in_changes_between_members_as_percent_of_their_mean_size": null}, "r²SCAN against HSE06": {"on_each_member's_sign": {"agree": 2, "disagree": 0, "too_close_to_tell": 1}, "on_each_pair's_order": {"agree": 0, "disagree": 0, "too_close_to_tell": 3}, "mean_difference": -0.0267, "mean_absolute_difference_as_percent_of_the_mean_size": 30.8, "mean_absolute_difference_in_changes_between_members_as_percent_of_their_mean_size": null}, "r²SCAN+rVV10 against HSE06": {"on_each_member's_sign": {"agree": 2, "disagree": 0, "too_close_to_tell": 1}, "on_each_pair's_order": {"agree": 0, "disagree": 0, "too_close_to_tell": 3}, "mean_difference": -0.0167, "mean_absolute_difference_as_percent_of_the_mean_size": 19.2, "mean_absolute_difference_in_changes_between_members_as_percent_of_their_mean_size": null}, "RPBE against HSE06": {"on_each_member's_sign": {"agree": 0, "disagree": 0, "too_close_to_tell": 3}, "on_each_pair's_order": {"agree": 0, "disagree": 0, "too_close_to_tell": 3}, "mean_difference": -0.0867, "mean_absolute_difference_as_percent_of_the_mean_size": 100.0, "mean_absolute_difference_in_changes_between_members_as_percent_of_their_mean_size": null}}}, {"quantity": "the reaction energy, in eV", "methods_and_checks": [{"for": ["0%: a dangling bond on Si, backed by three O, with Si"], "about": "Plane-wave PAW DFT, with waves that fade out about a cutoff of 510 eV and end at 561, the one k-point (¼, ¼, ¼) and 0.01 eV of Gaussian smearing. A learned potential proposed each route, and r²SCAN and HSE06 each relaxed its ends and its elastic band, unless a member's note says otherwise. The other hybrids are single points on HSE06's path, and the other functionals on r²SCAN's. Each member has its own lowest route, so the partner atoms can differ, as well as what the series changes. A route has a start and an end. Each is this route's own local minimum, with the reactants or the products side by side, and their lowest form can lie well under it. A site alone was relaxed once from the clean stack's structure, with no search for lower forms. Against 10 measured activation energies of H₂'s reaction with dangling bonds and of the H's loss, with zero-point terms, HSE06 was 0.35 eV off on average (16% of their size). That missed our marks, but beat predicting no change between like cases. The others' mean misses were: HISS 0.36 eV (17%), r²SCAN 0.39 eV (18%). At the Si and Ge of a channel, its barriers counted from H₂ in the gas were on average 0.33 eV too low (21%), and its energies to free an H atom 0.48 eV too high (18%). Some of the measured barriers count from H₂ dissolved in the oxide, which could move that first error by 0.1 eV (6%) either way. Those are all in Si, SiGe, SiC or SiO₂, and no other material's, passivant's or step's energy was checked. On SiO₂ on Si(001) (model 3): The disorder of so small a cell leaves a built-in field of about 0.5 V/nm in the film, in HSE06, which shifts its levels with depth."}, {"for": ["25%: a dangling bond on Si, backed by three O, with Si₀.₇₅Ge₀.₂₅"], "about": "Plane-wave PAW DFT, with waves that fade out about a cutoff of 510 eV and end at 561, the one k-point (¼, ¼, ¼) and 0.01 eV of Gaussian smearing. A learned potential proposed each route, and r²SCAN and HSE06 each relaxed its ends and its elastic band, unless a member's note says otherwise. The other hybrids are single points on HSE06's path, and the other functionals on r²SCAN's. Each member has its own lowest route, so the partner atoms can differ, as well as what the series changes. A route has a start and an end. Each is this route's own local minimum, with the reactants or the products side by side, and their lowest form can lie well under it. A site alone was relaxed once from the clean stack's structure, with no search for lower forms. Against 10 measured activation energies of H₂'s reaction with dangling bonds and of the H's loss, with zero-point terms, HSE06 was 0.35 eV off on average (16% of their size). That missed our marks, but beat predicting no change between like cases. The others' mean misses were: HISS 0.36 eV (17%), r²SCAN 0.39 eV (18%). At the Si and Ge of a channel, its barriers counted from H₂ in the gas were on average 0.33 eV too low (21%), and its energies to free an H atom 0.48 eV too high (18%). Some of the measured barriers count from H₂ dissolved in the oxide, which could move that first error by 0.1 eV (6%) either way. Those are all in Si, SiGe, SiC or SiO₂, and no other material's, passivant's or step's energy was checked. On SiO₂ on strained Si₀.₇₅Ge₀.₂₅(001): The disorder of so small a cell leaves a built-in field of about 0.5 V/nm in the film, in HSE06, which shifts its levels with depth. The alloy's order has two planes of pure Si and two of half Ge in turn, which a trend with depth will follow. The three planes beside interface 2 have no Ge."}, {"for": ["50%: a dangling bond on Si, backed by three O, with Si₀.₅Ge₀.₅"], "about": "Plane-wave PAW DFT, with waves that fade out about a cutoff of 510 eV and end at 561, the one k-point (¼, ¼, ¼) and 0.01 eV of Gaussian smearing. A learned potential proposed each route, and r²SCAN and HSE06 each relaxed its ends and its elastic band, unless a member's note says otherwise. The other hybrids are single points on HSE06's path, and the other functionals on r²SCAN's. Each member has its own lowest route, so the partner atoms can differ, as well as what the series changes. A route has a start and an end. Each is this route's own local minimum, with the reactants or the products side by side, and their lowest form can lie well under it. A site alone was relaxed once from the clean stack's structure, with no search for lower forms. Against 10 measured activation energies of H₂'s reaction with dangling bonds and of the H's loss, with zero-point terms, HSE06 was 0.35 eV off on average (16% of their size). That missed our marks, but beat predicting no change between like cases. The others' mean misses were: HISS 0.36 eV (17%), r²SCAN 0.39 eV (18%). At the Si and Ge of a channel, its barriers counted from H₂ in the gas were on average 0.33 eV too low (21%), and its energies to free an H atom 0.48 eV too high (18%). Some of the measured barriers count from H₂ dissolved in the oxide, which could move that first error by 0.1 eV (6%) either way. Those are all in Si, SiGe, SiC or SiO₂, and no other material's, passivant's or step's energy was checked. On SiO₂ on strained Si₀.₅Ge₀.₅(001): The disorder of so small a cell leaves a built-in field of about 0.5 V/nm in the film, in HSE06, which shifts its levels with depth."}], "members": [{"member": "0%: a dangling bond on Si, backed by three O, with Si", "HSE06": 0.09, "HISS": 0.01, "LC-ωPBE": 0.02, "r²SCAN": 0.07, "r²SCAN+rVV10": 0.06, "RPBE": 0.27}, {"member": "25%: a dangling bond on Si, backed by three O, with Si₀.₇₅Ge₀.₂₅", "HSE06": 0.09, "HISS": 0.01, "LC-ωPBE": 0.02, "r²SCAN": 0.07, "r²SCAN+rVV10": 0.06, "RPBE": 0.27}, {"member": "50%: a dangling bond on Si, backed by three O, with Si₀.₅Ge₀.₅", "note": "In r²SCAN the program warned that an end may lie above its minimum, which would make the barrier from it too low.", "HSE06": 0.13, "HISS": 0.06, "LC-ωPBE": 0.07, "r²SCAN": 0.11, "r²SCAN+rVV10": 0.11, "RPBE": 0.31}], "agreement": {"margin": 0.05, "all methods": {"on_each_member's_sign": {"agree": 1, "disagree": 0, "too_close_to_tell": 2}, "on_each_pair's_order": {"agree": 0, "disagree": 0, "too_close_to_tell": 3}}, "HISS against HSE06": {"on_each_member's_sign": {"agree": 1, "disagree": 0, "too_close_to_tell": 2}, "on_each_pair's_order": {"agree": 0, "disagree": 0, "too_close_to_tell": 3}, "mean_difference": -0.0767, "mean_absolute_difference_as_percent_of_the_mean_size": 74.2, "mean_absolute_difference_in_changes_between_members_as_percent_of_their_mean_size": null}, "LC-ωPBE against HSE06": {"on_each_member's_sign": {"agree": 1, "disagree": 0, "too_close_to_tell": 2}, "on_each_pair's_order": {"agree": 0, "disagree": 0, "too_close_to_tell": 3}, "mean_difference": -0.0667, "mean_absolute_difference_as_percent_of_the_mean_size": 64.5, "mean_absolute_difference_in_changes_between_members_as_percent_of_their_mean_size": null}, "r²SCAN against HSE06": {"on_each_member's_sign": {"agree": 3, "disagree": 0}, "on_each_pair's_order": {"agree": 0, "disagree": 0, "too_close_to_tell": 3}, "mean_difference": -0.02, "mean_absolute_difference_as_percent_of_the_mean_size": 19.4, "mean_absolute_difference_in_changes_between_members_as_percent_of_their_mean_size": null}, "r²SCAN+rVV10 against HSE06": {"on_each_member's_sign": {"agree": 3, "disagree": 0}, "on_each_pair's_order": {"agree": 0, "disagree": 0, "too_close_to_tell": 3}, "mean_difference": -0.0267, "mean_absolute_difference_as_percent_of_the_mean_size": 25.8, "mean_absolute_difference_in_changes_between_members_as_percent_of_their_mean_size": null}, "RPBE against HSE06": {"on_each_member's_sign": {"agree": 3, "disagree": 0}, "on_each_pair's_order": {"agree": 0, "disagree": 0, "too_close_to_tell": 3}, "mean_difference": 0.18, "mean_absolute_difference_as_percent_of_the_mean_size": 174.2, "mean_absolute_difference_in_changes_between_members_as_percent_of_their_mean_size": null}}}, {"quantity": "the top's height over the separated reactants, with the site neutral, any molecule in the gas and any carrier at the band edge of the material that each member names, in eV", "methods_and_checks": [{"for": ["0%: a dangling bond on Si, backed by three O, with Si"], "about": "Plane-wave PAW DFT, with waves that fade out about a cutoff of 510 eV and end at 561, the one k-point (¼, ¼, ¼) and 0.01 eV of Gaussian smearing. A learned potential proposed each route, and r²SCAN and HSE06 each relaxed its ends and its elastic band, unless a member's note says otherwise. The other hybrids are single points on HSE06's path, and the other functionals on r²SCAN's. Each member has its own lowest route, so the partner atoms can differ, as well as what the series changes. A route has a start and an end. Each is this route's own local minimum, with the reactants or the products side by side, and their lowest form can lie well under it. A site alone was relaxed once from the clean stack's structure, with no search for lower forms. Against 10 measured activation energies of H₂'s reaction with dangling bonds and of the H's loss, with zero-point terms, HSE06 was 0.35 eV off on average (16% of their size). That missed our marks, but beat predicting no change between like cases. The others' mean misses were: HISS 0.36 eV (17%), r²SCAN 0.39 eV (18%). At the Si and Ge of a channel, its barriers counted from H₂ in the gas were on average 0.33 eV too low (21%), and its energies to free an H atom 0.48 eV too high (18%). Some of the measured barriers count from H₂ dissolved in the oxide, which could move that first error by 0.1 eV (6%) either way. Those are all in Si, SiGe, SiC or SiO₂, and no other material's, passivant's or step's energy was checked. On SiO₂ on Si(001) (model 3): The disorder of so small a cell leaves a built-in field of about 0.5 V/nm in the film, in HSE06, which shifts its levels with depth."}, {"for": ["25%: a dangling bond on Si, backed by three O, with Si₀.₇₅Ge₀.₂₅"], "about": "Plane-wave PAW DFT, with waves that fade out about a cutoff of 510 eV and end at 561, the one k-point (¼, ¼, ¼) and 0.01 eV of Gaussian smearing. A learned potential proposed each route, and r²SCAN and HSE06 each relaxed its ends and its elastic band, unless a member's note says otherwise. The other hybrids are single points on HSE06's path, and the other functionals on r²SCAN's. Each member has its own lowest route, so the partner atoms can differ, as well as what the series changes. A route has a start and an end. Each is this route's own local minimum, with the reactants or the products side by side, and their lowest form can lie well under it. A site alone was relaxed once from the clean stack's structure, with no search for lower forms. Against 10 measured activation energies of H₂'s reaction with dangling bonds and of the H's loss, with zero-point terms, HSE06 was 0.35 eV off on average (16% of their size). That missed our marks, but beat predicting no change between like cases. The others' mean misses were: HISS 0.36 eV (17%), r²SCAN 0.39 eV (18%). At the Si and Ge of a channel, its barriers counted from H₂ in the gas were on average 0.33 eV too low (21%), and its energies to free an H atom 0.48 eV too high (18%). Some of the measured barriers count from H₂ dissolved in the oxide, which could move that first error by 0.1 eV (6%) either way. Those are all in Si, SiGe, SiC or SiO₂, and no other material's, passivant's or step's energy was checked. On SiO₂ on strained Si₀.₇₅Ge₀.₂₅(001): The disorder of so small a cell leaves a built-in field of about 0.5 V/nm in the film, in HSE06, which shifts its levels with depth. The alloy's order has two planes of pure Si and two of half Ge in turn, which a trend with depth will follow. The three planes beside interface 2 have no Ge."}, {"for": ["50%: a dangling bond on Si, backed by three O, with Si₀.₅Ge₀.₅"], "about": "Plane-wave PAW DFT, with waves that fade out about a cutoff of 510 eV and end at 561, the one k-point (¼, ¼, ¼) and 0.01 eV of Gaussian smearing. A learned potential proposed each route, and r²SCAN and HSE06 each relaxed its ends and its elastic band, unless a member's note says otherwise. The other hybrids are single points on HSE06's path, and the other functionals on r²SCAN's. Each member has its own lowest route, so the partner atoms can differ, as well as what the series changes. A route has a start and an end. Each is this route's own local minimum, with the reactants or the products side by side, and their lowest form can lie well under it. A site alone was relaxed once from the clean stack's structure, with no search for lower forms. Against 10 measured activation energies of H₂'s reaction with dangling bonds and of the H's loss, with zero-point terms, HSE06 was 0.35 eV off on average (16% of their size). That missed our marks, but beat predicting no change between like cases. The others' mean misses were: HISS 0.36 eV (17%), r²SCAN 0.39 eV (18%). At the Si and Ge of a channel, its barriers counted from H₂ in the gas were on average 0.33 eV too low (21%), and its energies to free an H atom 0.48 eV too high (18%). Some of the measured barriers count from H₂ dissolved in the oxide, which could move that first error by 0.1 eV (6%) either way. Those are all in Si, SiGe, SiC or SiO₂, and no other material's, passivant's or step's energy was checked. On SiO₂ on strained Si₀.₅Ge₀.₅(001): The disorder of so small a cell leaves a built-in field of about 0.5 V/nm in the film, in HSE06, which shifts its levels with depth."}], "members": [{"member": "0%: a dangling bond on Si, backed by three O, with Si", "HSE06": 0.26, "HISS": 0.27, "LC-ωPBE": 0.4, "r²SCAN": 0.0, "r²SCAN+rVV10": -0.29, "RPBE": 0.63}, {"member": "25%: a dangling bond on Si, backed by three O, with Si₀.₇₅Ge₀.₂₅", "HSE06": 0.26, "HISS": 0.28, "LC-ωPBE": 0.41, "r²SCAN": 0.01, "r²SCAN+rVV10": -0.29, "RPBE": 0.64}, {"member": "50%: a dangling bond on Si, backed by three O, with Si₀.₅Ge₀.₅", "note": "In r²SCAN the program warned that an end may lie above its minimum, which would make the barrier from it too low.", "HSE06": 0.26, "HISS": 0.28, "LC-ωPBE": 0.42, "r²SCAN": 0.01, "r²SCAN+rVV10": -0.29, "RPBE": 0.68}], "agreement": {"margin": 0.05, "all methods": {"on_each_member's_sign": {"agree": 0, "disagree": 3}, "on_each_pair's_order": {"agree": 0, "disagree": 0, "too_close_to_tell": 3}}, "HISS against HSE06": {"on_each_member's_sign": {"agree": 3, "disagree": 0}, "on_each_pair's_order": {"agree": 0, "disagree": 0, "too_close_to_tell": 3}, "mean_difference": 0.0167, "mean_absolute_difference_as_percent_of_the_mean_size": 6.4, "mean_absolute_difference_in_changes_between_members_as_percent_of_their_mean_size": null}, "LC-ωPBE against HSE06": {"on_each_member's_sign": {"agree": 3, "disagree": 0}, "on_each_pair's_order": {"agree": 0, "disagree": 0, "too_close_to_tell": 3}, "mean_difference": 0.15, "mean_absolute_difference_as_percent_of_the_mean_size": 57.7, "mean_absolute_difference_in_changes_between_members_as_percent_of_their_mean_size": null}, "r²SCAN against HSE06": {"on_each_member's_sign": {"agree": 0, "disagree": 0, "too_close_to_tell": 3}, "on_each_pair's_order": {"agree": 0, "disagree": 0, "too_close_to_tell": 3}, "mean_difference": -0.253, "mean_absolute_difference_as_percent_of_the_mean_size": 97.4, "mean_absolute_difference_in_changes_between_members_as_percent_of_their_mean_size": null}, "r²SCAN+rVV10 against HSE06": {"on_each_member's_sign": {"agree": 0, "disagree": 3}, "on_each_pair's_order": {"agree": 0, "disagree": 0, "too_close_to_tell": 3}, "mean_difference": -0.55, "mean_absolute_difference_as_percent_of_the_mean_size": 211.5, "mean_absolute_difference_in_changes_between_members_as_percent_of_their_mean_size": null}, "RPBE against HSE06": {"on_each_member's_sign": {"agree": 3, "disagree": 0}, "on_each_pair's_order": {"agree": 0, "disagree": 0, "too_close_to_tell": 3}, "mean_difference": 0.39, "mean_absolute_difference_as_percent_of_the_mean_size": 150.0, "mean_absolute_difference_in_changes_between_members_as_percent_of_their_mean_size": null}}}]}